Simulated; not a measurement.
{"formula": "NbP4S10Cl5", "space_group": "P-1", "property": "relaxed structure and formation energy", "method": {"name": "r²SCAN+rVV10", "program": "dft", "known_error": "On crystals of molecules or chains in our tests, it missed measured formation enthalpies by 0.07 eV per atom and volumes by 3% on average. Its competing phases and elements may have used any of our builds. Put on one zero, their energies agreed within 0.13 meV per atom in nine of ten, but about one magnetic run in fifty ended in another state."}, "notes": ["The hull is built from a list of measured and predicted phases of these elements, in the same method. Most of those were relaxed by a learned potential and then loosely by DFT, which in a few left the potential's cell as it was.", "In our tests the cohesive energies of 22 transition metals missed by 0.4 eV per atom on average, and a compound carries its elements' errors in proportion.", "The cohesive energy is relative to free atoms, and not to free molecules.", "A label such as P1 counts that element's sites, in the structure's order.", "Our list of phases has no other structure of this formula, so none was compared."], "caution": "Some of these results are doubtful; see the notes after them.", "structure": {"cell": {"a": 9.532, "b": 10.846, "c": 11.414, "alpha": 71.39, "beta": 68.24, "gamma": 67.61}, "sites": [["Nb", "2i", 0.0467, 0.1334, 0.336], ["P", "2i", 0.0097, 0.3285, 0.7597], ["P", "2i", 0.3026, 0.0422, 0.8416], ["P", "2i", 0.3073, 0.3572, 0.8432], ["P", "2i", 0.3896, 0.2695, 0.5565], ["S", "2i", 0.0611, 0.1208, 0.8506], ["S", "2i", 0.0652, 0.4358, 0.8531], ["S", "2i", 0.1477, 0.3492, 0.5658], ["S", "2i", 0.2103, 0.5984, 0.2312], ["S", "2i", 0.349, 0.854, 0.9267], ["S", "2i", 0.3563, 0.15, 0.9352], ["S", "2i", 0.3548, 0.4549, 0.9299], ["S", "2i", 0.4402, 0.0619, 0.6476], ["S", "2i", 0.4453, 0.3765, 0.6495], ["S", "2i", 0.5119, 0.2886, 0.379], ["Cl", "2i", 0.0739, 0.7852, 0.8228], ["Cl", "2i", 0.1363, 0.7076, 0.5429], ["Cl", "2i", 0.1416, 0.013, 0.5379], ["Cl", "2i", 0.2173, 0.9408, 0.2561], ["Cl", "2i", 0.2321, 0.2435, 0.2585]], "relaxed_in": "r²SCAN+rVV10", "before_relaxation": {"source": "a calculated one from the Materials Project", "space_group": "P-1", "cell": {"a": 10.302, "b": 11.728, "c": 12.326, "alpha": 70.67, "beta": 67.72, "gamma": 67.64}, "sites": [["Nb", "2i", 0.0421, 0.1285, 0.3439], ["P", "2i", 0.0248, 0.3241, 0.7631], ["P", "2i", 0.2994, 0.0558, 0.8365], ["P", "2i", 0.305, 0.3494, 0.8367], ["P", "2i", 0.3776, 0.2713, 0.5679], ["S", "2i", 0.0735, 0.1297, 0.8482], ["S", "2i", 0.0788, 0.4224, 0.8488], ["S", "2i", 0.1514, 0.3452, 0.5803], ["S", "2i", 0.1803, 0.6083, 0.226], ["S", "2i", 0.3429, 0.8798, 0.9148], ["S", "2i", 0.3524, 0.1551, 0.9218], ["S", "2i", 0.3516, 0.4392, 0.9154], ["S", "2i", 0.4249, 0.0771, 0.6535], ["S", "2i", 0.4307, 0.37, 0.6537], ["S", "2i", 0.4906, 0.2906, 0.4016], ["Cl", "2i", 0.0755, 0.794, 0.8015], ["Cl", "2i", 0.1261, 0.7244, 0.5419], ["Cl", "2i", 0.1323, 0.0115, 0.5322], ["Cl", "2i", 0.1999, 0.9518, 0.2654], ["Cl", "2i", 0.2167, 0.232, 0.2688]]}}, "values": {"formation_energy_eV_per_atom": -0.626, "energy_above_hull_meV_per_atom": 0, "cohesive_energy_eV_per_atom": 3.54, "band_gap_eV": 1.4, "gap_is_direct": false, "least_direct_gap_eV": 1.41, "density_g_per_cm3": 2.39, "volume_Å3_per_atom": 24.78, "magnetic_order": "none", "dimensions_of_bonding": 0, "is_polar": false, "nearest_neighbours_Å": {"P–S": 1.91, "Nb–Cl": 2.26}, "neighbours": {"Nb": "6 Cl at 2.26 to 2.57 Å [NbCl₆ octahedron, uneven bonds, angles 79 to 102°]", "P1, P2, P3 and P4": "4 S at 1.91 to 2.11 Å", "S1, S2, S3, S6, S8 and S9": "2 P at 2.10 to 2.11 Å (109 to 110° apart)", "S4, S5, S7 and S10": "1 P at 1.91 to 1.92 Å", "Cl1, Cl2, Cl4 and Cl5": "1 Nb at 2.26 to 2.32 Å", "Cl3": "2 Nb at 2.56 and 2.57 Å (101° apart)"}, "shortest_distances_of_other_pairs_Å": {"Nb–Nb": 3.97}, "lowest_mixture_of_other_formulas": [{"formula": "P4S10", "space_group": "P-1", "share_of_atoms": 0.7, "formation_energy_eV_per_atom": -0.209, "structure_is_from": "the Materials Project"}, {"formula": "NbCl5", "space_group": "C2/m", "share_of_atoms": 0.3, "formation_energy_eV_per_atom": -1.579, "structure_is_from": "the Materials Project"}], "energy_above_that_mixture_meV_per_atom": -5}, "notes_on_the_results": {"notes": ["DFT reaches this structure both by itself and after a learned potential has taken the relaxation's first steps. No distortion of lower symmetry was looked for, except any that an order of spins or orbitals brings, so the crystal may be unstable against one.", "Through its 6 Cl, Nb shares an edge with 1 Nb. Through its 4 S, each P shares corners with 3 P (P–S–P 109 to 110°).", "The strongest bonds, judged by their lengths, form separate P₄S₁₀ and Nb₂Cl₁₀ groups, and the shortest contact between those is S–Cl at 3.63 Å.", "The formation energy is relative to bcc Nb, black P (measured enthalpies usually start from red P or else from white P, which lies higher), orthorhombic S₈ and Cl₂ molecules.", "The relaxed crystal is itself among the listed phases, one from the Materials Project, and the Materials Project or the COD lists a sample in its space group.", "No moments survive from a start with parallel spins.", "The band gap is indirect, from Γ to the zone-boundary point k = (0, 0.5, 0.5). The least direct gap lies at the zone-boundary point k = (0.5, 0, 0.5). Here k is in the reciprocal axes of the conventional cell.", "In our tests on crystals of molecules, so narrow a gap in r²SCAN+rVV10 was typically 25 to 40% narrower than HSE06's."]}, "run_times": {"relaxation_and_ground_state": ["The learned potential PET-MAD, first guess at the structure, which DFT may not use (40 atoms): 18 s on 4 vCPUs (Intel Xeon).", "r²SCAN+rVV10 single point, 2 runs (40 atoms, 12 k-points, spin-polarised): 14 to 15 s each on 16 vCPUs (AMD EPYC).", "r²SCAN+rVV10 relaxation, 4 runs (40 atoms): from 8 s (8 k-points, 2 steps) to 28 s (48 k-points, 2 steps) on 16 vCPUs, summing to 78 s.", "r²SCAN+rVV10 single point with band energies, 2 runs (40 atoms, 12 k-points): 28 s (bands at 73 k-points) and 33 s (bands at 75 k-points) on 16 vCPUs (AMD EPYC).", "Together these used 46 vCPU-minutes."]}}